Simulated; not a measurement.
{"series": "Fluorite oxides with 4 Y on cation sites and 2 Mo on cation sites, in a cell of 32 formula units, stress-free", "what_changes": "the host", "about": "These values are gathered from the members' own records, and the series may have further members that aren't given here. A pair of members is compared in the methods that have both. The methods disagree on it if two put it in opposite orders, each by more than any stated margin, and it's otherwise too close to tell if one is within that margin. Signs are counted likewise. A percentage is null where the mean size is within the margin. Agreement between methods doesn't show that they're right.", "quantities": [{"quantity": "the monoclinic (P2₁/c) phase's energy over the polar phase's, in meV per formula unit", "methods_and_checks": ["DFT, from structures that the learned potential PET-MAD proposed. Each semilocal functional has its own relaxations, and any other method is a single point on those of r²SCAN+rVV10. The nearest checks against measurements follow, for r²SCAN+rVV10. The tetragonal phase's energy over the monoclinic's at 0 K, against the heats of that change in hot HfO2 and ZrO2: 28% too high on 2 values (mark 30%); the change is 98% off. This missed our marks. Whether the dopants with which one lab found a high remanent polarisation (Y, La, Sr, Ba, Nd, Sm and Er) favour polar over monoclinic HfO2, at 6.25%, more than those with a low one (Al, Ga, In, Mg, Co and Ni): 42 of 42 pairs go the right way. This met our marks. The order within either group wasn't tested. Which way HfO2's phases move with more Y, Sr, Ba, Mg or Ce, against experiment: 5 of 6 go the right way. This met our marks. The wrong one is Mg's."], "members": [{"member": "Hf0.5Zr0.5O2", "r²SCAN+rVV10": -23.0, "r²SCAN": -35.7, "PBEsol": -41.6, "LDA": -33.5, "HSE06": -42.4}, {"member": "HfO2", "r²SCAN+rVV10": -29.1, "r²SCAN": -42.4, "PBEsol": -46.8, "LDA": -39.3, "HSE06": -47.7}, {"member": "ZrO2", "r²SCAN+rVV10": -20.7, "r²SCAN": -32.5, "PBEsol": -39.8, "LDA": -31.2, "HSE06": -40.0}], "agreement": {"margin": 2.0, "all methods": {"on_each_member's_sign": {"agree": 3, "disagree": 0}, "on_each_pair's_order": {"agree": 2, "disagree": 0, "too_close_to_tell": 1}}, "r²SCAN against r²SCAN+rVV10": {"on_each_member's_sign": {"agree": 3, "disagree": 0}, "on_each_pair's_order": {"agree": 3, "disagree": 0}, "mean_difference": -12.6, "mean_absolute_difference_as_percent_of_the_mean_size": 51.9, "mean_absolute_difference_in_changes_between_members_as_percent_of_their_mean_size": 17.9}, "PBEsol against r²SCAN+rVV10": {"on_each_member's_sign": {"agree": 3, "disagree": 0}, "on_each_pair's_order": {"agree": 2, "disagree": 0, "too_close_to_tell": 1}, "mean_difference": -18.5, "mean_absolute_difference_as_percent_of_the_mean_size": 76.1, "mean_absolute_difference_in_changes_between_members_as_percent_of_their_mean_size": 16.7}, "LDA against r²SCAN+rVV10": {"on_each_member's_sign": {"agree": 3, "disagree": 0}, "on_each_pair's_order": {"agree": 3, "disagree": 0}, "mean_difference": -10.4, "mean_absolute_difference_as_percent_of_the_mean_size": 42.9, "mean_absolute_difference_in_changes_between_members_as_percent_of_their_mean_size": 3.6}, "HSE06 against r²SCAN+rVV10": {"on_each_member's_sign": {"agree": 3, "disagree": 0}, "on_each_pair's_order": {"agree": 3, "disagree": 0}, "mean_difference": -19.1, "mean_absolute_difference_as_percent_of_the_mean_size": 78.7, "mean_absolute_difference_in_changes_between_members_as_percent_of_their_mean_size": 9.5}}}, {"quantity": "the tetragonal (P4₂/nmc) phase's energy over the polar phase's, in meV per formula unit", "methods_and_checks": ["DFT, from structures that the learned potential PET-MAD proposed. Each semilocal functional has its own relaxations, and any other method is a single point on those of r²SCAN+rVV10. The nearest checks against measurements follow, for r²SCAN+rVV10. The tetragonal phase's energy over the monoclinic's at 0 K, against the heats of that change in hot HfO2 and ZrO2: 28% too high on 2 values (mark 30%); the change is 98% off. This missed our marks. Whether the dopants with which one lab found a high remanent polarisation (Y, La, Sr, Ba, Nd, Sm and Er) favour polar over monoclinic HfO2, at 6.25%, more than those with a low one (Al, Ga, In, Mg, Co and Ni): 42 of 42 pairs go the right way. This met our marks. The order within either group wasn't tested. Which way HfO2's phases move with more Y, Sr, Ba, Mg or Ce, against experiment: 5 of 6 go the right way. This met our marks. The wrong one is Mg's."], "members": [{"member": "Hf0.5Zr0.5O2", "note": "Its own record lists a doubt. The cell that is listed as tetragonal is so only on average. It has distorted with the cell's own period, and only 62% of the Hf and Zr that could have eight bonds keep them. An undistorted tetragonal phase would lie higher.", "r²SCAN+rVV10": -12.9, "r²SCAN": -9.9, "PBEsol": -12.2, "LDA": -20.9, "HSE06": -16.7}, {"member": "HfO2", "note": "Its own record lists a doubt. The cell that is listed as tetragonal is so only on average. It has distorted with the cell's own period, and only 42% of the Hf and Zr that could have eight bonds keep them. An undistorted tetragonal phase would lie higher.", "r²SCAN+rVV10": -2.8, "r²SCAN": -0.4, "PBEsol": -3.9, "LDA": -9.0, "HSE06": -10.5}, {"member": "ZrO2", "r²SCAN+rVV10": -30.3, "r²SCAN": -26.1, "PBEsol": -27.3, "LDA": -41.0, "HSE06": -29.5}], "agreement": {"margin": 2.0, "all methods": {"on_each_member's_sign": {"agree": 2, "disagree": 0, "too_close_to_tell": 1}, "on_each_pair's_order": {"agree": 3, "disagree": 0}}, "r²SCAN against r²SCAN+rVV10": {"on_each_member's_sign": {"agree": 2, "disagree": 0, "too_close_to_tell": 1}, "on_each_pair's_order": {"agree": 3, "disagree": 0}, "mean_difference": 3.2, "mean_absolute_difference_as_percent_of_the_mean_size": 20.9, "mean_absolute_difference_in_changes_between_members_as_percent_of_their_mean_size": 6.5}, "PBEsol against r²SCAN+rVV10": {"on_each_member's_sign": {"agree": 3, "disagree": 0}, "on_each_pair's_order": {"agree": 3, "disagree": 0}, "mean_difference": 0.867, "mean_absolute_difference_as_percent_of_the_mean_size": 10.4, "mean_absolute_difference_in_changes_between_members_as_percent_of_their_mean_size": 14.9}, "LDA against r²SCAN+rVV10": {"on_each_member's_sign": {"agree": 3, "disagree": 0}, "on_each_pair's_order": {"agree": 3, "disagree": 0}, "mean_difference": -8.3, "mean_absolute_difference_as_percent_of_the_mean_size": 54.1, "mean_absolute_difference_in_changes_between_members_as_percent_of_their_mean_size": 16.4}, "HSE06 against r²SCAN+rVV10": {"on_each_member's_sign": {"agree": 3, "disagree": 0}, "on_each_pair's_order": {"agree": 3, "disagree": 0}, "mean_difference": -3.57, "mean_absolute_difference_as_percent_of_the_mean_size": 26.7, "mean_absolute_difference_in_changes_between_members_as_percent_of_their_mean_size": 30.9}}}, {"quantity": "the polar phase's gap, in eV", "methods_and_checks": ["DFT, from structures that the learned potential PET-MAD proposed. Each semilocal functional has its own relaxations, and any other method is a single point on those of r²SCAN+rVV10. The gap counts a defect's level. The nearest checks against measurements follow. The HSE06 gap, against a film of Hf0.5Zr0.5O2: 6% too high on 1 value (mark 10%). This met our marks."], "members": [{"member": "Hf0.5Zr0.5O2", "r²SCAN+rVV10": 2.12, "r²SCAN": 2.15, "PBEsol": 1.84, "LDA": 1.8, "HSE06": 3.09}, {"member": "HfO2", "r²SCAN+rVV10": 2.04, "r²SCAN": 2.08, "PBEsol": 1.77, "LDA": 1.73, "HSE06": 3.01}, {"member": "ZrO2", "r²SCAN+rVV10": 2.15, "r²SCAN": 2.19, "PBEsol": 1.87, "LDA": 1.83, "HSE06": 3.12}], "agreement": {"margin": 0.03, "all methods": {"on_each_member's_sign": {"agree": 3, "disagree": 0}, "on_each_pair's_order": {"agree": 2, "disagree": 0, "too_close_to_tell": 1}}, "r²SCAN against r²SCAN+rVV10": {"on_each_member's_sign": {"agree": 3, "disagree": 0}, "on_each_pair's_order": {"agree": 2, "disagree": 0, "too_close_to_tell": 1}, "mean_difference": 0.0367, "mean_absolute_difference_as_percent_of_the_mean_size": 1.7, "mean_absolute_difference_in_changes_between_members_as_percent_of_their_mean_size": 9.1}, "PBEsol against r²SCAN+rVV10": {"on_each_member's_sign": {"agree": 3, "disagree": 0}, "on_each_pair's_order": {"agree": 2, "disagree": 0, "too_close_to_tell": 1}, "mean_difference": -0.277, "mean_absolute_difference_as_percent_of_the_mean_size": 13.2, "mean_absolute_difference_in_changes_between_members_as_percent_of_their_mean_size": 9.1}, "LDA against r²SCAN+rVV10": {"on_each_member's_sign": {"agree": 3, "disagree": 0}, "on_each_pair's_order": {"agree": 2, "disagree": 0, "too_close_to_tell": 1}, "mean_difference": -0.317, "mean_absolute_difference_as_percent_of_the_mean_size": 15.1, "mean_absolute_difference_in_changes_between_members_as_percent_of_their_mean_size": 9.1}, "HSE06 against r²SCAN+rVV10": {"on_each_member's_sign": {"agree": 3, "disagree": 0}, "on_each_pair's_order": {"agree": 2, "disagree": 0, "too_close_to_tell": 1}, "mean_difference": 0.97, "mean_absolute_difference_as_percent_of_the_mean_size": 46.1, "mean_absolute_difference_in_changes_between_members_as_percent_of_their_mean_size": 0.0}}}, {"quantity": "the barrier to uniform reversal by the tetragonal structure, in meV per formula unit", "methods_and_checks": ["DFT, from structures that the learned potential PET-MAD proposed. Each semilocal functional has its own relaxations, and any other method is a single point on those of r²SCAN+rVV10. A barrier is its top over the starting state, so it leaves out the larger climb from any lower structure on the way. Barriers have no measured values. The nearest checks against measurements follow, for r²SCAN+rVV10. The steepest slope of a uniform reversal's energy against its polarisation, on the route where it's least, against the coercive fields along c of (111) HfO2 films with Ce, Y or Zr: 7.7 times as large on 5 values (mark 50%). This missed our marks. Films switch by nuclei and moving walls."], "members": [{"member": "Hf0.5Zr0.5O2", "r²SCAN+rVV10": 26.2, "r²SCAN": 22.5, "PBEsol": 26.9, "LDA": 28.5, "HSE06": 18.5}, {"member": "HfO2", "note": "Its own record lists a doubt. The free path reaches the same state as the route by the tetragonal structure over a lower top whose rows are also in step, so that band's barrier may be only an upper bound. The rest of the free path needn't be uniform, though.", "r²SCAN": 32.2, "PBEsol": 34.7, "LDA": 38.4, "HSE06": 26.7}, {"member": "ZrO2", "note": "Its own record lists a doubt. In r²SCAN+rVV10 the band by the tetragonal structure passes through a structure 30 meV per formula unit below both polar states. The barrier that is given counts from the start, and the climb out of that structure is larger. The free path reaches the same state as the route by the tetragonal structure over a lower top whose rows are also in step, so that band's barrier may be only an upper bound. The rest of the free path needn't be uniform, though.", "r²SCAN": 12.3, "PBEsol": 16.8, "LDA": 18.6, "HSE06": 9.2}]}, {"quantity": "the barrier to uniform reversal across the cation planes, in meV per formula unit", "methods_and_checks": ["DFT, from structures that the learned potential PET-MAD proposed. Each semilocal functional has its own relaxations, and any other method is a single point on those of r²SCAN+rVV10. A barrier is its top over the starting state, so it leaves out the larger climb from any lower structure on the way. Barriers have no measured values. The nearest checks against measurements follow, for r²SCAN+rVV10. The steepest slope of a uniform reversal's energy against its polarisation, on the route where it's least, against the coercive fields along c of (111) HfO2 films with Ce, Y or Zr: 7.7 times as large on 5 values (mark 50%). This missed our marks. Films switch by nuclei and moving walls."], "members": [{"member": "Hf0.5Zr0.5O2", "r²SCAN+rVV10": 166.0, "r²SCAN": 179.3, "PBEsol": 167.7, "LDA": 163.0, "HSE06": 199.7}, {"member": "HfO2", "note": "Its own record lists a doubt. In LDA the band across the cation planes settled on another way than in r²SCAN+rVV10, so its top (165.3 meV per formula unit) isn't counted as this route's barrier.", "r²SCAN+rVV10": 179.9, "r²SCAN": 193.8, "PBEsol": 180.2, "HSE06": 213.3}, {"member": "ZrO2", "r²SCAN+rVV10": 149.9, "r²SCAN": 162.9, "PBEsol": 153.0, "LDA": 148.4, "HSE06": 184.4}], "agreement": {"margin": 2.0, "all methods": {"on_each_member's_sign": {"agree": 3, "disagree": 0}, "on_each_pair's_order": {"agree": 3, "disagree": 0}}, "r²SCAN against r²SCAN+rVV10": {"on_each_member's_sign": {"agree": 3, "disagree": 0}, "on_each_pair's_order": {"agree": 3, "disagree": 0}, "mean_difference": 13.4, "mean_absolute_difference_as_percent_of_the_mean_size": 8.1, "mean_absolute_difference_in_changes_between_members_as_percent_of_their_mean_size": 3.0}, "PBEsol against r²SCAN+rVV10": {"on_each_member's_sign": {"agree": 3, "disagree": 0}, "on_each_pair's_order": {"agree": 3, "disagree": 0}, "mean_difference": 1.7, "mean_absolute_difference_as_percent_of_the_mean_size": 1.0, "mean_absolute_difference_in_changes_between_members_as_percent_of_their_mean_size": 9.3}, "HSE06 against r²SCAN+rVV10": {"on_each_member's_sign": {"agree": 3, "disagree": 0}, "on_each_pair's_order": {"agree": 3, "disagree": 0}, "mean_difference": 33.9, "mean_absolute_difference_as_percent_of_the_mean_size": 20.5, "mean_absolute_difference_in_changes_between_members_as_percent_of_their_mean_size": 3.7}, "LDA against r²SCAN+rVV10": {"on_each_member's_sign": {"agree": 2, "disagree": 0}, "on_each_pair's_order": {"agree": 1, "disagree": 0}, "mean_difference": -2.25, "mean_absolute_difference_as_percent_of_the_mean_size": 1.4, "mean_absolute_difference_in_changes_between_members_as_percent_of_their_mean_size": 9.3}}}, {"quantity": "the barrier on the lowest free path found, in meV per formula unit", "methods_and_checks": ["DFT, from structures that the learned potential PET-MAD proposed. Each semilocal functional has its own relaxations, and any other method is a single point on those of r²SCAN+rVV10. A barrier is its top over the starting state, so it leaves out the larger climb from any lower structure on the way. On a free path the rows of atoms needn't reverse in step, so its barrier depends on the cell's size. The main method is r²SCAN+rVV10. The other methods have only the saddle that is highest in the main one. Barriers have no measured values. The nearest checks against measurements follow, for r²SCAN+rVV10. The steepest slope of a uniform reversal's energy against its polarisation, on the route where it's least, against the coercive fields along c of (111) HfO2 films with Ce, Y or Zr: 7.7 times as large on 5 values (mark 50%). This missed our marks. Films switch by nuclei and moving walls."], "members": [{"member": "Hf0.5Zr0.5O2", "note": "Its own record lists a doubt. On the free path HSE06 has only a point at the r²SCAN+rVV10 top, and is much lower there. Its own top may lie elsewhere on that path and be higher. The free path's top lies at 0.27 eV a cell in PET-MAD and 0.60 in r²SCAN+rVV10, where an atom has moved 0.20 Å from the path. So the search is a poor guide here, and it wasn't tested that this saddle still joins the two states.", "r²SCAN+rVV10": 18.8, "r²SCAN": 14.7, "PBEsol": 18.9, "LDA": 23.1, "HSE06": 10.1}, {"member": "HfO2", "note": "Its rows are in step at its top. Its own record lists a doubt. On the free path HSE06 has only a point at the r²SCAN+rVV10 top, and is much lower there. Its own top may lie elsewhere on that path and be higher. The free path's top lies at 0.47 eV a cell in PET-MAD and 0.93 in r²SCAN+rVV10, where an atom has moved 0.17 Å from the path. So the search is a poor guide here, and it wasn't tested that this saddle still joins the two states.", "r²SCAN+rVV10": 29.0, "r²SCAN": 24.6, "PBEsol": 27.1, "LDA": 32.0, "HSE06": 16.9}, {"member": "ZrO2", "note": "Its rows are in step at its top. Its own record lists a doubt. In PET-MAD the free path passes through a structure 24 meV per formula unit below both polar states. The barrier that is given counts from the start, and the climb out of that structure is larger. On the free path HSE06 has only a point at the r²SCAN+rVV10 top, and is much lower there. Its own top may lie elsewhere on that path and be higher.", "r²SCAN+rVV10": 11.9, "r²SCAN": 8.2, "PBEsol": 12.9, "LDA": 13.0, "HSE06": 4.3}], "agreement": {"margin": 2.0, "all methods": {"on_each_member's_sign": {"agree": 3, "disagree": 0}, "on_each_pair's_order": {"agree": 3, "disagree": 0}}, "r²SCAN against r²SCAN+rVV10": {"on_each_member's_sign": {"agree": 3, "disagree": 0}, "on_each_pair's_order": {"agree": 3, "disagree": 0}, "mean_difference": -4.07, "mean_absolute_difference_as_percent_of_the_mean_size": 20.4, "mean_absolute_difference_in_changes_between_members_as_percent_of_their_mean_size": 4.1}, "PBEsol against r²SCAN+rVV10": {"on_each_member's_sign": {"agree": 3, "disagree": 0}, "on_each_pair's_order": {"agree": 3, "disagree": 0}, "mean_difference": -0.267, "mean_absolute_difference_as_percent_of_the_mean_size": 5.0, "mean_absolute_difference_in_changes_between_members_as_percent_of_their_mean_size": 17.0}, "LDA against r²SCAN+rVV10": {"on_each_member's_sign": {"agree": 3, "disagree": 0}, "on_each_pair's_order": {"agree": 3, "disagree": 0}, "mean_difference": 2.8, "mean_absolute_difference_as_percent_of_the_mean_size": 14.1, "mean_absolute_difference_in_changes_between_members_as_percent_of_their_mean_size": 18.7}, "HSE06 against r²SCAN+rVV10": {"on_each_member's_sign": {"agree": 3, "disagree": 0}, "on_each_pair's_order": {"agree": 3, "disagree": 0}, "mean_difference": -9.47, "mean_absolute_difference_as_percent_of_the_mean_size": 47.6, "mean_absolute_difference_in_changes_between_members_as_percent_of_their_mean_size": 26.3}}}, {"quantity": "the polarisation that reverses by the tetragonal structure, in μC/cm²", "methods_and_checks": ["DFT, from structures that the learned potential PET-MAD proposed. Each semilocal functional has its own relaxations, and any other method is a single point on those of r²SCAN+rVV10. The nearest checks against measurements follow, for r²SCAN+rVV10. The polarisation by the tetragonal route, against spontaneous ones inferred from Y-doped HfO2 films: 12% off on 3 values (mark 20%). This met our marks. That polarisation, against √3 times the remanent one of (111) HfO2 films with Ce, Y or Zr: 2.1 times as large on 5 values (mark 20%); the changes are 46% off; 2 of 2 go the right way. This missed our marks. A remanent value counts only the part of a film that is polar and switches."], "members": [{"member": "Hf0.5Zr0.5O2", "r²SCAN+rVV10": 48.2, "r²SCAN": 42.8, "PBEsol": 48.7, "LDA": 52.1}, {"member": "HfO2", "r²SCAN+rVV10": 48.9, "r²SCAN": 43.0, "PBEsol": 49.1, "LDA": 52.6}, {"member": "ZrO2", "r²SCAN+rVV10": 45.1, "r²SCAN": 41.7, "PBEsol": 46.3, "LDA": 51.8}], "agreement": {"margin": 0.3, "all methods": {"on_each_member's_sign": {"agree": 3, "disagree": 0}, "on_each_pair's_order": {"agree": 1, "disagree": 0, "too_close_to_tell": 2}}, "r²SCAN against r²SCAN+rVV10": {"on_each_member's_sign": {"agree": 3, "disagree": 0}, "on_each_pair's_order": {"agree": 2, "disagree": 0, "too_close_to_tell": 1}, "mean_difference": -4.9, "mean_absolute_difference_as_percent_of_the_mean_size": 10.3, "mean_absolute_difference_in_changes_between_members_as_percent_of_their_mean_size": 65.8}, "PBEsol against r²SCAN+rVV10": {"on_each_member's_sign": {"agree": 3, "disagree": 0}, "on_each_pair's_order": {"agree": 3, "disagree": 0}, "mean_difference": 0.633, "mean_absolute_difference_as_percent_of_the_mean_size": 1.3, "mean_absolute_difference_in_changes_between_members_as_percent_of_their_mean_size": 26.3}, "LDA against r²SCAN+rVV10": {"on_each_member's_sign": {"agree": 3, "disagree": 0}, "on_each_pair's_order": {"agree": 2, "disagree": 0, "too_close_to_tell": 1}, "mean_difference": 4.77, "mean_absolute_difference_as_percent_of_the_mean_size": 10.1, "mean_absolute_difference_in_changes_between_members_as_percent_of_their_mean_size": 78.9}}}, {"quantity": "the polarisation that reverses across the cation planes, in μC/cm²", "methods_and_checks": ["DFT, from structures that the learned potential PET-MAD proposed. Each semilocal functional has its own relaxations, and any other method is a single point on those of r²SCAN+rVV10. The nearest checks against measurements follow, for r²SCAN+rVV10. The polarisation by the tetragonal route, against spontaneous ones inferred from Y-doped HfO2 films: 12% off on 3 values (mark 20%). This met our marks. That polarisation, against √3 times the remanent one of (111) HfO2 films with Ce, Y or Zr: 2.1 times as large on 5 values (mark 20%); the changes are 46% off; 2 of 2 go the right way. This missed our marks. A remanent value counts only the part of a film that is polar and switches."], "members": [{"member": "Hf0.5Zr0.5O2", "r²SCAN+rVV10": 71.4, "r²SCAN": 73.9, "PBEsol": 71.3, "LDA": 70.2}, {"member": "HfO2", "r²SCAN+rVV10": 71.4, "r²SCAN": 73.6, "PBEsol": 71.4, "LDA": 70.2}, {"member": "ZrO2", "r²SCAN+rVV10": 71.0, "r²SCAN": 73.5, "PBEsol": 70.8, "LDA": 69.7}], "agreement": {"margin": 0.3, "all methods": {"on_each_member's_sign": {"agree": 3, "disagree": 0}, "on_each_pair's_order": {"agree": 1, "disagree": 0, "too_close_to_tell": 2}}, "r²SCAN against r²SCAN+rVV10": {"on_each_member's_sign": {"agree": 3, "disagree": 0}, "on_each_pair's_order": {"agree": 1, "disagree": 0, "too_close_to_tell": 2}, "mean_difference": 2.4, "mean_absolute_difference_as_percent_of_the_mean_size": 3.4, "mean_absolute_difference_in_changes_between_members_as_percent_of_their_mean_size": null}, "PBEsol against r²SCAN+rVV10": {"on_each_member's_sign": {"agree": 3, "disagree": 0}, "on_each_pair's_order": {"agree": 2, "disagree": 0, "too_close_to_tell": 1}, "mean_difference": -0.1, "mean_absolute_difference_as_percent_of_the_mean_size": 0.1, "mean_absolute_difference_in_changes_between_members_as_percent_of_their_mean_size": null}, "LDA against r²SCAN+rVV10": {"on_each_member's_sign": {"agree": 3, "disagree": 0}, "on_each_pair's_order": {"agree": 2, "disagree": 0, "too_close_to_tell": 1}, "mean_difference": -1.23, "mean_absolute_difference_as_percent_of_the_mean_size": 1.7, "mean_absolute_difference_in_changes_between_members_as_percent_of_their_mean_size": null}}}]}